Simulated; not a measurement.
{"formula": "C9H17NO4", "space_group": "P2_1", "property": "effective masses", "method": {"name": "r²SCAN+rVV10 without spin–orbit coupling or phonons, as the bare bands' conductivity masses, averaged over each edge's carriers at 300 K", "program": "The DFT code and BoltzTraP2 26.3.1"}, "notes": ["A carrier's mass is the harmonic mean over directions.", "The distance to the next band is the least at one k-point, among the states within 0.1 eV of the edge.", "A density-of-states mass gives the effective density of states at 300 K, and can lie under the conductivity mass where a band isn't parabolic.", "Coordinates of k are in the reciprocal axes of the conventional cell.", "The remaining notes are on the crystal's structure and ground state.", "In a crystal of molecules, the gap in r²SCAN+rVV10 was typically 35 to 45% narrower than by G₀W₀ in our tests."], "caution": "Some of these results are doubtful; see the notes after them.", "structure": {"cell": {"a": 6.91, "b": 6.718, "c": 10.799, "beta": 108.49}, "sites": [["C", "2a", 0.0069, 0, 0.1744], ["C", "2a", 0.0433, 0.7057, 0.8896], ["C", "2a", 0.101, 0.3138, 0.6631], ["C", "2a", 0.1752, 0.341, 0.5455], ["C", "2a", 0.1947, 0.8007, 0.8274], ["C", "2a", 0.2627, 0.6211, 0.7638], ["C", "2a", 0.3496, 0.6588, 0.6534], ["C", "2a", 0.3617, 0.9151, 0.9279], ["C", "2a", 0.3687, 0.4655, 0.5833], ["H", "2a", 0.0444, 0.7335, 0.3658], ["H", "2a", 0.0748, 0.3828, 0.8931], ["H", "2a", 0.1162, 0.6898, 0.9948], ["H", "2a", 0.0585, 0.4195, 0.4678], ["H", "2a", 0.0932, 0.2969, 0.1272], ["H", "2a", 0.1038, 0.1153, 0.415], ["H", "2a", 0.1129, 0.9028, 0.749], ["H", "2a", 0.1697, 0.9658, 0.2073], ["H", "2a", 0.2143, 0.2256, 0.7376], ["H", "2a", 0.2488, 0.7612, 0.5823], ["H", "2a", 0.2903, 1.0265, 0.9738], ["H", "2a", 0.3747, 0.5331, 0.84], ["H", "2a", 0.4453, 0.8113, 1.0048], ["H", "2a", 0.4276, 0.3302, 0.3626], ["H", "2a", 0.4656, 0.4274, 0.1828], ["H", "2a", 0.4916, 0.3763, 0.6504], ["H", "2a", 0.447, 0.0705, 0.5114], ["O", "2a", 0.2151, 0.1527, 0.4986], ["O", "2a", 0.4158, 0.5091, 0.4671], ["O", "2a", 0.4533, 0.2458, 0.2942], ["O", "2a", 0.4954, 1.0205, 0.875], ["N", "2a", 0.0709, 0.5086, 0.7138]], "relaxed_in": "r²SCAN+rVV10", "starting_structure": "a measured one from the Crystallography Open Database"}, "values": {"electron_mass_mₑ": 2.1, "electron_masses_by_direction_mₑ": {"at 18° from c": 1.1, "at 18° from the normal to the bc plane": 2.6, "along b": 5.3}, "electron_density_of_states_mass_mₑ": 2.8, "effective_density_of_conduction_states_at_300_K_per_cm3": 1.2e+20, "conduction_bottom_at": "zone-boundary point k = (0.5, 0, −0.5)", "distance_to_the_next_conduction_band_eV": 0.17, "hole_mass_mₑ": 7.2, "hole_masses_by_direction_mₑ": {"along b": 4.8, "at 17° from the normal to the ab plane": 6.2, "at 17° from a": 22}, "hole_density_of_states_mass_mₑ": 5.8, "effective_density_of_valence_states_at_300_K_per_cm3": 3.5e+20, "valence_top_at": "zone-boundary point k = (0.5, 0, −0.5)", "distance_to_the_next_valence_band_eV": 0.01}, "ground_state": {"method": "r²SCAN+rVV10", "program": "dft", "energy_above_hull_meV_per_atom": 156, "magnetic_order": "none"}, "notes_on_the_results": {"notes": ["The remaining notes are on the crystal's structure and ground state.", "Its volume ends 7% smaller than in the measured structure from which it began. The calculation leaves out thermal and zero-point expansion."], "on_the_method": {"known_error": "We have no test on crystals of molecules or on bands as narrow as its holes', whose masses depend strongly on the functional, and whose real carriers often hop as small polarons."}}, "run_times": {"this_property": ["r²SCAN+rVV10 single point with band energies, 5 runs (62 atoms, 24 k-points): from 17 s (bands at 40 k-points) to 95 s (bands at 320 k-points) on 16 vCPUs, summing to 4.6 min.", "BoltzTraP2, band interpolation and Boltzmann transport (62 atoms, 6 bands, 535 irreducible k-points): 4 s on 4 vCPUs (AMD EPYC).", "Together these used 74 vCPU-minutes."]}}